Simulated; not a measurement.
{"formula": "Y3RuBi", "space_group": "P2_1/m", "property": "Bader charges", "method": {"name": "r²SCAN+rVV10, with Bader's analysis of the density", "program": "our DFT code", "known_error": "In our tests on over 100 crystals, our DFT code's and VASP's mean charges of an element differed by 0.01 e in the median, and by about 0.3 e at most, in perchlorates, where our DFT code's match a calculation with all the electrons."}, "notes": ["Sites are numbered by element in the order of the structure's list, and are given only where an element's atoms differ by 0.05 e or more.", "A Bader charge is not an oxidation state: in a salt it's usually smaller, and in an alloy it also counts how the atoms share the space.", "Our own script averages the atoms' charges, and gives any maximum of the density on a bond between two like atoms of a non-metal or metalloid to those atoms.", "Electrons between the atoms, as in an electride, count as an atom's unless the density has a maximum there.", "The values leave out spin–orbit coupling."], "caution": "The crystal's structure or ground state is in some doubt; see the notes after the results.", "values": {"mean_charges_e": {"Y": 1.35, "Ru": -2.1, "Bi": -1.94}, "charges_of_unlike_sites_e": {"Y1": 1.51, "Y2": 1.07, "Y3": 1.45}, "mean_basin_volumes_Å3": {"Y": 19.5, "Ru": 30.1, "Bi": 47.0}}, "structure": {"cell": {"a": 8.122, "b": 4.3, "c": 8.433, "beta": 113.03}, "sites": [["Y", "2e", 0.0367, 0.25, 0.2382], ["Y", "2e", 0.3328, 0.25, 0.9229], ["Y", "2e", 0.6793, 0.25, 0.4081], ["Ru", "2e", 0.0767, 0.25, 0.6021], ["Bi", "2e", 0.671, 0.25, 0.7952]], "relaxed_in": "r²SCAN+rVV10", "starting_structure": "a calculated one from the Alexandria database"}, "ground_state": {"method": "r²SCAN+rVV10", "program": "our DFT code", "energy_above_hull_meV_per_atom": 88, "magnetic_order": "ferromagnetic", "kind_of_order_is_decided_in_this_method": false}, "notes_on_the_results": {"notes": ["The remaining notes are on the crystal's structure and ground state.", "The magnetic order is undecided, since a rougher run with opposed spins, which are slight within the atomic spheres, ended near or below parallel spins and wasn't followed up. DFT often gives a metal weak moments that the real one lacks, so this one's may not be real."]}, "run_times": {"this_property": ["Our DFT code, r²SCAN+rVV10 single point with Bader charges (10 atoms, 336 k-points, spin-polarised): 2.1 min on 16 vCPUs (Intel Xeon)."]}}